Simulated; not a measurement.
{"formula": "C12H14Br2CuN2", "space_group": "P2_1/c", "property": "relaxed structure and formation energy", "method": {"name": "r²SCAN+rVV10", "program": "dft", "known_error": "On molecular and organic crystals with hydrogen in our tests, none with a Hubbard U, it put 14 formation energies 0.1 eV per atom below their measured enthalpies, and made volumes 5% too small, on average. Its competing phases and elements may have used any of our builds. Put on one zero, their energies agreed within 0.13 meV per atom in nine of ten, but about one magnetic run in fifty ended in another state."}, "notes": ["The hull is built from a list of measured and predicted phases of these elements, in the same method. Most of those were relaxed by a learned potential and then loosely by DFT, which in a few left the potential's cell as it was.", "In our tests the cohesive energies of 22 transition metals missed by 0.4 eV per atom on average, and a compound carries its elements' errors in proportion.", "The formation energy leaves out zero-point energy, which matters with so much hydrogen.", "The cohesive energy is relative to free atoms, and not to free molecules.", "An organic compound can lie far above the hull and still keep, since its bonds change only over high barriers.", "The groups are judged by their atoms' distances, and leave out bonds to metals.", "A label such as H1 counts that element's sites, in the structure's order.", "The formation energy is relative to N₂ molecules, H₂ molecules, fcc Cu, graphite and solid Br₂.", "Our list of phases has no other structure of this formula, so none was compared.", "r²SCAN binds monovalent Cu in halides too weakly against divalent Cu and the metal, by 0.3 to 0.5 eV for each Cu atom in our tests against measurement. So it makes the real CuCl, CuBr and CuI unstable, and halides with less Cu too stable.", "Its gap is called direct or indirect in the zone of the magnetic cell, which is twice as large as the crystal's primitive cell and folds its bands.", "Without a U, the gap in r²SCAN+rVV10 of a compound with moments on an open d shell can be several times too narrow.", "r²SCAN+rVV10 can choose the wrong magnetic order, or give one to a crystal that really has none."], "values": {"formation_energy_eV_per_atom": -0.105, "energy_above_hull_meV_per_atom": 189, "cohesive_energy_eV_per_atom": 4.68, "band_gap_eV": 1.31, "gap_is_direct": false, "least_direct_gap_eV": 1.34, "density_g_per_cm3": 2.08, "volume_Å3_per_atom": 10.52, "magnetic_order": "antiferromagnetic", "kind_of_order_is_decided_in_this_method": true, "net_moment_μB_per_formula_unit": 0.0, "covalent_groups_of_non_metals_per_formula_unit": {"C6H7N": 2}, "dimensions_of_bonding": 0, "is_polar": false, "nearest_neighbours_Å": {"H–C": 1.08, "N–C": 1.34, "C–C": 1.38, "N–Cu": 1.99, "Cu–Br": 2.45}, "neighbours": {"N": "2 C at 1.34 Å (119° apart) and 1 Cu at 1.99 Å", "H1, H2, H3, H4, H5, H6 and H7": "1 C at 1.08 to 1.09 Å", "Cu": "2 N at 1.99 Å (180° apart) and 4 Br (2 at 2.45 and 2 at 3.32 Å) [CuN₂Br₂ square]", "C1 and C3": "1 H at 1.08 to 1.09 Å and 2 C at 1.38 to 1.39 Å (C–C–C 119°)", "C2 and C4": "1 H at 1.08 Å, 1 N at 1.34 Å and 1 C at 1.38 to 1.39 Å (N–C–C 122 to 123°)", "C5": "3 C (2 at 1.39 and 1 at 1.50 Å)", "C6": "3 H at 1.09 Å and 1 C at 1.50 Å", "Br": "2 Cu at 2.45 and 3.32 Å (85° apart)"}, "shortest_distances_of_other_pairs_Å": {"Cu–C": 2.89, "Cu–Cu": 3.96}, "lowest_mixture_of_other_formulas": [{"formula": "NH4Br", "space_group": "P-43m", "share_of_atoms": 0.387, "formation_energy_eV_per_atom": -0.6, "structure_is_from": "the Materials Project"}, {"formula": "C", "share_of_atoms": 0.339}, {"formula": "CH4", "space_group": "I-43m", "share_of_atoms": 0.242, "formation_energy_eV_per_atom": -0.258, "structure_is_from": "the Materials Project"}, {"formula": "Cu", "share_of_atoms": 0.032}], "energy_above_that_mixture_meV_per_atom": 189}, "structure": {"cell": {"a": 3.959, "b": 14.096, "c": 11.731, "beta": 94.76}, "sites": [["N", "4e", 0.014, 0.1361, 0.0446], ["H", "4e", 0.0262, 0.1015, 0.6368], ["H", "4e", 0.084, 0.0826, 0.3908], ["H", "4e", 0.1978, 0.6055, 0.3054], ["H", "4e", 0.2078, 0.7244, 0.7425], ["H", "4e", 0.2278, 0.1776, 0.8985], ["H", "4e", 0.4022, 0.1627, 0.3576], ["H", "4e", 0.4727, 0.0845, 0.4752], ["Cu", "2a", 0, 0, 0], ["C", "4e", 0.0226, 0.1751, 0.6093], ["C", "4e", 0.1024, 0.6621, 0.3562], ["C", "4e", 0.1052, 0.7439, 0.8219], ["C", "4e", 0.1338, 0.203, 0.9772], ["C", "4e", 0.1462, 0.2013, 0.506], ["C", "4e", 0.2842, 0.1294, 0.4282], ["Br", "4e", 0.3824, 0.5379, 0.6689]], "relaxed_in": "r²SCAN+rVV10", "before_relaxation": {"source": "a measured one from the Crystallography Open Database", "space_group": "P2_1/c", "cell": {"a": 4.017, "b": 14.105, "c": 11.899, "beta": 92.54}, "sites": [["N", "4e", 0.01, 0.1368, 0.0454], ["H", "4e", 0.0317, 0.1101, 0.635], ["H", "4e", 0.1094, 0.088, 0.3986], ["H", "4e", 0.1943, 0.6165, 0.3084], ["H", "4e", 0.1976, 0.7275, 0.751], ["H", "4e", 0.2116, 0.1869, 0.9081], ["H", "4e", 0.3971, 0.1611, 0.369], ["H", "4e", 0.4531, 0.089, 0.4719], ["Cu", "2a", 0, 0, 0], ["C", "4e", 0.0247, 0.1743, 0.6112], ["C", "4e", 0.1075, 0.6636, 0.356], ["C", "4e", 0.1079, 0.744, 0.8209], ["C", "4e", 0.1317, 0.2051, 0.9789], ["C", "4e", 0.1464, 0.2002, 0.5082], ["C", "4e", 0.2889, 0.1283, 0.4301], ["Br", "4e", 0.3738, 0.5373, 0.6606]]}}, "measured": ["Measured at 85 K: a = 4.017 Å, b = 14.105 Å, c = 11.899 Å and β = 92.54° (Awwadi, Acta Crystallographica E, 2013; COD 2237363). The relaxed volume is 3.1% smaller. In the measured cell, the relaxed fractional coordinates put every atom but H within 0.11 Å of its measured place, and every H within 0.19 Å. A measured place of H is often rough, above all where it was found with X-rays, which hardly see H and put it too near the atom that it is bonded to."], "notes_on_the_results": {"notes": ["DFT reaches this structure both by itself and after a learned potential has taken the relaxation's first steps. No distortion of lower symmetry was looked for, except any that an order of spins or orbitals brings, so the crystal may be unstable against one.", "Through its 2 N and 4 Br, Cu shares edges with 2 Cu. That count leaves out C.", "The strongest bonds, judged by their lengths, form separate CuC₁₂N₂H₁₄Br₂ groups, and the shortest contact between those is H–H at 2.38 Å. Between atoms other than H it is Cu–Br at 3.32 Å."]}, "run_times": {"relaxation_and_ground_state": ["The learned potential PET-MAD, first guess at the structure, which DFT may not use (62 atoms): 45 s on 4 vCPUs (AMD EPYC).", "r²SCAN+rVV10 single point, 11 runs: from 5 s (62 atoms, 12 k-points, light settings) to 37 s (124 atoms, 6 k-points, spin-polarised, light settings) on 16 vCPUs, summing to 3.2 min.", "r²SCAN+rVV10 relaxation, 5 runs (spin-polarised): from 26 s (62 atoms, 20 k-points, 2 steps) to 99 s (62 atoms, 20 k-points, 15 steps) on 16 vCPUs (Intel Xeon), summing to 5.2 min.", "r²SCAN+rVV10 single point with band energies, 2 runs (124 atoms, 32 k-points, spin-polarised): 2.4 min (bands at 42 k-points) and 3.5 min (bands at 68 k-points) on 16 vCPUs (Intel Xeon).", "Together these used 3.9 vCPU-hours."]}}